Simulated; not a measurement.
{"formula": "CaPdGa3", "space_group": "Cmcm", "property": "relaxed structure and formation energy", "method": {"name": "r²SCAN", "program": "dft", "known_error": "On alloys and other crystals with few anions or none in our tests, it missed measured formation enthalpies by 0.05 eV per atom and volumes by 1.5% on average. Its competing phases and elements may have used any of our builds. Put on one zero, their energies agreed within 0.13 meV per atom in nine of ten, but about one magnetic run in fifty ended in another state."}, "notes": ["A learned potential took the relaxation's first steps, and DFT finished it. No distortion of lower symmetry was looked for, except any that an order of spins or orbitals brings, so the crystal may be unstable against one.", "The hull is built from a list of measured and predicted phases of these elements, in the same method. Most of those were relaxed by a learned potential and then loosely by DFT, which in a few left the potential's cell as it was.", "In our tests the cohesive energies of 22 transition metals missed by 0.4 eV per atom on average, and a compound carries its elements' errors in proportion.", "The states at the Fermi level are averaged over about 0.1 eV.", "A label such as Ga1 counts that element's sites, in the structure's order.", "The formation energy is relative to fcc Ca, fcc Pd (ferromagnetic in r²SCAN, unlike the real metal; the moments lower that metal by about 10 meV per Pd atom) and α-Ga."], "caution": "Some of these results are doubtful; see the notes after them.", "structure": {"cell": {"a": 6.379, "b": 10.257, "c": 5.804}, "sites": [["Ca", "4c", 0, 0.2321, 0.25], ["Pd", "4c", 0, 0.9056, 0.25], ["Ga", "4c", 0, 0.6665, 0.25], ["Ga", "8e", 0.2865, 0, 0]], "relaxed_in": "r²SCAN", "before_relaxation": {"source": "a guess, made by putting other elements into another crystal's structure, and relaxing or resizing it with learned potentials", "space_group": "Cmcm", "cell": {"a": 6.356, "b": 10.247, "c": 5.866}, "sites": [["Ca", "4c", 0, 0.232, 0.25], ["Pd", "4c", 0, 0.9071, 0.25], ["Ga", "4c", 0, 0.6662, 0.25], ["Ga", "8e", 0.285, 0, 0]]}}, "values": {"formation_energy_eV_per_atom": -0.654, "energy_above_hull_meV_per_atom": 0, "cohesive_energy_eV_per_atom": 3.59, "band_gap_eV": 0.0, "states_at_fermi_level_per_eV_per_atom": 0.24, "unenhanced_sommerfeld_coefficient_mJ_per_K2_per_mol_of_atoms": 0.58, "density_g_per_cm3": 6.22, "volume_Å3_per_atom": 18.99, "magnetic_order": "none", "dimensions_of_bonding": 3, "is_polar": false, "nearest_neighbours_Å": {"Pd–Ga": 2.45, "Ca–Ga": 3.08}, "neighbours": {"Ca": "12 Ga at 3.08 to 3.39 Å and 3 Pd (2 at 3.23 and 1 at 3.35 Å)", "Pd": "5 Ga (1 at 2.45 and 4 at 2.53 Å) and 3 Ca (2 at 3.23 and 1 at 3.35 Å)", "Ga1": "1 Pd at 2.45 Å, 4 Ga at 2.62 Å and 4 Ca (2 at 3.08 and 2 at 3.26 Å)", "Ga2": "2 Pd at 2.53 Å, 5 Ga (2 at 2.62, 1 at 2.72 and 2 at 2.90 Å) and 4 Ca (2 at 3.33 and 2 at 3.39 Å)"}, "shortest_distances_of_other_pairs_Å": {"Pd–Pd": 3.49}, "lowest_mixture_of_other_formulas": [{"formula": "Ca3Pd2Ga9", "space_group": "Immm", "share_of_atoms": 0.7, "formation_energy_eV_per_atom": -0.604, "structure_is_from": "OQMD"}, {"formula": "Ca2Pd3Ga5", "space_group": "Ibam", "share_of_atoms": 0.25, "formation_energy_eV_per_atom": -0.718, "structure_is_from": "OQMD"}, {"formula": "PdGa", "space_group": "P2_13", "share_of_atoms": 0.05, "formation_energy_eV_per_atom": -0.656, "structure_is_from": "the Materials Project"}], "energy_above_that_mixture_meV_per_atom": -18}, "notes_on_the_results": {"notes": ["Learned potentials relaxed some other structures of this formula and put them higher, and DFT didn't calculate them, so one may still be lower. The nearest is in space group I4mm, and is estimated to lie about 25 meV per atom higher.", "The relaxed crystal is itself among the listed phases, one built by analogy with a form of SrPdGa₃.", "No moments survive from a start with parallel spins."]}, "run_times": {"relaxation_and_ground_state": ["The learned potential PET-MAD, first guess at the structure, which DFT may not use (10 atoms): 12 s on 4 vCPUs (AMD EPYC).", "r²SCAN single point, 4 runs (10 atoms): from 10 s (180 k-points, light settings) to 20 s (448 k-points) on 4 vCPUs (AMD EPYC), summing to 59 s.", "r²SCAN relaxation, 2 runs (10 atoms): 8 s (192 k-points, 5 steps) and 12 s (448 k-points, 4 steps) on 16 vCPUs (AMD EPYC).", "r²SCAN single point with band energies (10 atoms, 240 k-points, bands at 211 k-points): 14 s on 16 vCPUs (AMD EPYC).", "Together these used 14 vCPU-minutes."]}}